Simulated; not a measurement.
{"formula": "MgZnTe2", "space_group": "P-4m2", "property": "point defect", "of": {"defect": "Al on Zn's site"}, "method": {"name": "HSE06 supercell at one k-point, with the atoms held where r²SCAN+rVV10 left them after a search in PBEsol, and corrected for its size", "program": "VASP 6.6.1, with our DFT code for the band gap and the permittivities, and pydefect 0.10.1 for the correction"}, "notes": ["Charges from +1 to −1 were calculated, in a supercell of 48 atoms whose images lie 11.7 Å apart. There, at one mean-value k-point, away from Γ, VASP relaxed eleven defect structures with PBEsol, and then, with r²SCAN+rVV10, the best at each charge that the defect held. A relaxation stops, often at its first step in the second functional, once it is predicted to gain under 4 meV more in the first or 8 meV in the second, and that gain is counted. One that runs out of steps may have up to 50 meV left. The size correction (after Kumagai and Oba) uses a static permittivity of 8.6 to 8.8 by axis.", "Only the nearest neighbours are listed, so longer bonds may be left out.", "The remaining notes are on the crystal's structure and ground state.", "The gap in r²SCAN+rVV10 is typically 20 to 30% too narrow, by our tests.", "With spin–orbit coupling a gap in r²SCAN+rVV10 is usually too narrow, so it needn't be nearer the real one than the gap without."], "caution": "Some of these results are doubtful; see the notes after them.", "values": {"host_band_gap_eV": 2.54, "stable_charges": [1, -1], "transition_levels": [{"charges": "+1/-1", "above_valence_band_eV": 2.4, "below_conduction_band_eV": 0.14}]}, "structure": {"cell": {"a": 4.409, "c": 6.319}, "sites": [["Mg", "1a", 0, 0, 0], ["Zn", "1c", 0.5, 0.5, 0.5], ["Te", "2g", 0, 0.5, 0.2651]], "relaxed_in": "r²SCAN+rVV10", "starting_structure": "a calculated one, made by putting other elements into a structure from the Materials Project or the Crystallography Open Database and relaxing it with the learned potential PET-OMat"}, "ground_state": {"method": "r²SCAN+rVV10", "program": "our DFT code", "energy_above_hull_meV_per_atom": 21, "magnetic_order": "none"}, "notes_on_the_results": {"notes": ["VASP then ran HSE06 on four of the defect's structures and on the perfect cell, with the atoms held. Those are the states that were stable in r²SCAN or might become so, and the hybrid hasn't tested any other charge. The valence-band top is the perfect cell's highest level, moved by r²SCAN's step from its k-point to the true top, and the gap of 2.5 eV is HSE06's by our DFT code. These values leave out spin–orbit coupling, which narrows the ground state's gap by 0.26 eV.", "As the Fermi level rises through the gap, the defect's charge goes from +1 to −1. (+1/−1) lies 2.40 eV above the valence-band top and 0.14 eV below the conduction-band bottom. It takes more than one electron at once (negative U), and there the charge 0 lies 0.11 eV higher by a hydrogen-like estimate.", "Counting from the valence-band top, the study from r²SCAN+rVV10's energies, in the same gap, has (+1/−1) at 2.36 eV.", "At a charge of +1, it has 4 Te at 2.66 Å, where Zn had 4 Te at 2.66 Å. At a charge of −1, it has 3 Te at 2.74 to 2.83 Å, 2 Mg at 2.97 Å and 1 Zn at 3.24 Å, where Zn had 4 Te at 2.66 Å (of which 1 Te is now 4.36 Å away), and lies 1.9 Å off the site.", "HSE06 often makes so wide a gap too narrow, by a few tenths of an eV or, in the widest, by over 2 eV, so levels may lie further from one edge or both than is given, and one just inside the true gap may be missed.", "The remaining notes are on the crystal's structure and ground state.", "Another structure of this formula, one from Alexandria in space group I-42d, lies 6 meV per atom below the crystal."], "on_the_method": {"known_error": "Twenty donors' levels were 0.13 eV from measured ones on average, but the eight deeper than 0.1 eV were 0.3 off and the worst 1.2."}}, "run_times": {"this_property": ["Our DFT code, r²SCAN single point, 2 runs (4 atoms): 5 s (72 k-points) and 7 s (294 k-points) on 4 vCPUs (AMD EPYC).", "Our DFT code, r²SCAN single point with band energies, 2 runs (4 atoms, 72 k-points): 5 s (bands at 10 k-points) and 9 s (bands at 63 k-points) on 4 vCPUs (AMD EPYC).", "Our DFT code, HSE06 single point with band energies (4 atoms, 72 k-points, bands at 2 k-points): 29 s on 16 vCPUs (AMD EPYC).", "Our DFT code, r²SCAN single point with band energies (4 atoms, 245 k-points, bands at 4 k-points): 4 s on 4 vCPUs (Intel Xeon 6975P-C).", "Our DFT code, r²SCAN DFPT Γ-point phonons, permittivity and Born charges with their ground state (4 atoms, 108 k-points, 256-point k-mesh for the density and further k-points of its own for the field's response): 42 s on 4 vCPUs (Intel Xeon 6975P-C).", "pydefect, finite-size charge corrections, 16 runs: 2 to 3 s each on 4 vCPUs (AMD EPYC), summing to 41 s.", "Its runs, timed or not, include those on the perfect crystal, and the semilocal search for the defect's structures."]}}